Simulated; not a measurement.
{"formula": "HgRh2Se4", "space_group": "Fd-3m", "property": "point defect", "of": {"defect": "Hg on Rh's site"}, "method": {"name": "r²SCAN supercell at one k-point, searched from several starting structures in PBEsol, corrected for its size, and set against HSE06's band edges", "program": "VASP 6.6.1, with our DFT code for the band edges and the permittivity, and pydefect 0.10.1 for the correction"}, "notes": ["Charges from +3 to −1 were calculated, in a supercell of 56 atoms whose images lie 10.7 Å apart. There, at one mean-value k-point, away from Γ, VASP relaxed 14 defect structures with PBEsol, and then, with r²SCAN, the best at each charge that the defect held. A relaxation stops, often at its first step in the second functional, once it is predicted to gain under 4 meV more in the first or 8 meV in the second, and that gain is counted. One that runs out of steps may have up to 50 meV left. The size correction (after Kumagai and Oba) uses a static permittivity of 19.0, from our DFT code's perturbation theory with r²SCAN. That functional gives this crystal a direct gap of only 0.50 eV, so the permittivity is a rough one, from a coarse k-mesh that avoids the points of high symmetry.", "This method has missed carriers that trap themselves on low-spin Co in its oxides, so it may miss one on Rh here, and a level near a band edge may in truth be deeper.", "Each charge's spin was chosen at a k-point that splits degenerate levels, and in PBEsol unless another came close there, so a higher one may be the true one. Only the nearest neighbours are listed, so longer bonds may be left out."], "caution": "Some of these results are doubtful; see the notes after them.", "values": {"host_band_gap_eV": 0.95, "stable_charges": [1, -1], "further_charges_may_be_stable": true, "transition_levels": [{"charges": "+1/-1", "above_valence_band_eV": 0.26, "below_conduction_band_eV": 0.69}], "formation_energy_with_fermi_level_at_valence_band_top_eV": {"+1": 1.41, "0": 1.69, "-1": 1.93}, "formation_energy_with_fermi_level_in_mid_gap_eV": 1.45, "growth_for_these_energies": {"favours_the_defect": "most", "chemical_potentials_from_elements_at_0_K_eV": {"Hg": 0.0, "Rh": -0.59}, "in_equilibrium_with": ["elemental Hg", "solid HgRh₄Se₈ (structure by analogy)", "solid HgSe from the Materials Project"]}, "opposite_growth": {"chemical_potentials_from_elements_at_0_K_eV": {"Hg": 0.0, "Rh": -0.38}, "in_equilibrium_with": ["elemental Hg", "solid RhHg₄ from OQMD"], "adds_to_formation_energy_eV": 0.22}, "unpaired_electrons": {"+1": 2, "-1": 0}, "capture_of_a_carrier": {"charge_before": 0, "captures": "electron", "zero_phonon_line_eV": 0.71, "relaxation_energy_eV": 0.03, "mean_phonon_energy_meV": null, "huang_rhys_factor": null, "classical_barrier_to_nonradiative_capture_eV": null, "emission_peak_if_radiative_eV": 0.68, "emission_width_at_300_K_eV": 0.1}}, "structure": {"origin_choice": 2, "cell": {"a": 10.717}, "sites": [["Hg", "8a", 0.125, 0.125, 0.125], ["Rh", "16d", 0.5, 0.5, 0.5], ["Se", "32e", 0.268, 0.268, 0.268]], "relaxed_in": "r²SCAN", "starting_structure": "a calculated one, made by putting other elements into a structure from the Materials Project or the Crystallography Open Database and relaxing it with the learned potential PET-OMat"}, "ground_state": {"method": "r²SCAN", "program": "our DFT code", "energy_above_hull_meV_per_atom": 2, "magnetic_order": "none"}, "notes_on_the_results": {"notes": ["Aligned by the mean electrostatic potential, HSE06's valence-band top lies 0.28 eV below r²SCAN's, and its conduction-band bottom 0.26 eV above r²SCAN's, whose gap is 0.40 eV with the supercell's settings. These values leave out spin–orbit coupling, which narrows the ground state's gap by 0.09 eV. Unless it is said below, a deep level stays put while those edges move, so its depth changes by that edge's shift.", "The level (+1/−1) takes more than one electron at once, but there the charge 0 lies 0.02 eV higher, so near that a negative U isn't shown. At a charge of +1 the hole has a wide orbital made of the band's own states, so that hole's energy is counted from the valence-band top, and moves with it from r²SCAN to HSE06.", "At a charge of −1, it has 6 Se at 2.72 to 2.75 Å, where Rh had 6 Se at 2.50 Å. At a charge of +1, with two unpaired electrons, it has 6 Se at 2.73 to 2.76 Å, where Rh had 6 Se at 2.50 Å.", "These energies put the crystal 2 meV per atom above its competing phases of other formulas, which is within the functional's error, so it is taken as level with them, which narrows the chemical potentials' range or fixes them.", "At a charge of 0 the defect can capture an electron from the conduction-band bottom, which frees 0.71 eV. The atoms then move, by 1.2 amu^½ Å in mass-weighted distance, and give 0.03 eV to phonons, so the emission peaks at 0.68 eV. They relax too little within the cell for the phonons' energy to be told from noise, but by a classical estimate the band is 0.10 eV wide at half its height at 300 K. As it came, that energy is 23 meV, for a Huang–Rhys factor of 1.4, which is only for information. The two states' parabolas cross 3.5 eV up, which is the classical barrier to capture without light. Any error in HSE06's gap passes into these energies. This capture is at the level (0/−1), 0.24 eV above the valence-band top and 0.71 eV below the conduction-band bottom. That isn't among the levels above, since the state at a charge of 0 misses being stable by 0.02 eV where it comes nearest. In that state, with one unpaired electron and 52% of the atoms' spin on four Se and one Hg, it has 6 Se at 2.72 to 2.76 Å, where Rh had 6 Se at 2.50 Å. With so little relaxation the barrier can't be told from noise either. In our tests in GaN, this method's emission peaks were 0.15 to 0.9 eV too low.", "These numbers aren't settled, and are only for information. With the Fermi level at the valence-band top, the formation energy came out at 1.62 eV at a charge of +3.", "With the Fermi level at the valence-band top, the formation energy is 1.59 eV at a charge of +2. By these runs that charge is never stable, and in a larger cell the defect may not keep it.", "The remaining notes are on the crystal's structure and ground state.", "In r²SCAN, a gap as narrow as this crystal's is often half the real one, or less."], "on_the_method": {"known_error": "This sort of defect wasn't checked systematically, but donors' levels deeper than 0.1 eV were 0.4 eV from measured ones on average, and anion vacancies' 0.6 eV; formation energies were 0.5 eV off for Schottky and Frenkel pairs, nearly all in halides, and a like calculation of neutral oxygen vacancies was 0.8 eV off."}}, "run_times": {"this_property": ["Our DFT code, r²SCAN single point (14 atoms, 3×3×3 k-mesh): 9 s on 4 vCPUs (Intel Xeon).", "Our DFT code, HSE06 single point with band energies (14 atoms, 4×4×4 k-mesh, bands at 2 k-points): 2.0 min on 16 vCPUs (Intel Xeon).", "Our DFT code, HSE06 single point (14 atoms, 4×4×4 k-mesh): 22 s on 16 vCPUs (AMD EPYC).", "Our DFT code, r²SCAN single point with band energies (14 atoms, 4×4×4 k-mesh, bands at 4 k-points): 17 s on 4 vCPUs (Intel Xeon).", "Our DFT code, r²SCAN DFPT permittivity and Born charges with their ground state (14 atoms, 3×3×3 k-mesh): 8.6 min on 4 vCPUs (Intel Xeon).", "Our DFT code, r²SCAN DFPT Γ-point phonons with their ground state (14 atoms, 3×3×3 k-mesh): 14 min on 16 vCPUs (Intel Xeon).", "pydefect, finite-size charge corrections, 18 runs: 2 to 3 s each on 4 vCPUs (Intel Xeon), summing to 40 s.", "Its runs, timed or not, include those on the perfect crystal, and any on an element, but not those behind its hull of competing phases."]}}